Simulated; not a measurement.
{"formula": "Sr3GeO", "space_group": "Pnma", "property": "Seebeck coefficient against doping and temperature", "of": {"carriers": "electrons"}, "method": {"name": "Boltzmann equation at a constant relaxation time, on HSE06's bands with spin–orbit coupling, as our own script fitted them to its levels and r²SCAN's", "program": "The DFT code and BoltzTraP2 26.3.1", "known_error": "In our tests on 16 doped crystals with gaps under 1 eV in r²SCAN, it missed 66 measured coefficients by 20 μV/K in the median, and nine in ten by under 70. Our checks add no k-points between the lines that a note describes, so a value can occasionally be off by several times what they show, above all where many bands cross near an edge, as in a supercell."}, "notes": ["Each mass is that of one parabolic band with as many electrons and the same conductivity or Seebeck coefficient. Those are of the electrons alone, and count the undoped crystal's own among them.", "The values without an axis are for grains of all orientations side by side.", "While one sign of carrier conducts, the coefficient depends on how the relaxation time changes with energy, and not on its length. The second set of values has scattering in proportion to the density of states, which in doped crystals missed measurements by more, nearly always falling short, and sometimes had the wrong sign.", "Doping only moves the Fermi level in the static crystal's bands, which is crude at 10²¹ per cm³. Phonon drag and polarons are left out, and whether the crystal can be so doped or so heated isn't calculated."], "caution": "Some of these results are doubtful; see the notes after them.", "values": {"net_doping_per_cm3": [1e+18, 1e+19, 1e+20, 1e+21], "seebeck_coefficient_microvolt_per_K": {"300 K": [-349, -181, -72, null], "600 K": [-478, -289, -132, null], "900 K": [-363, -354, -181, -69]}, "seebeck_coefficient_with_scattering_by_density_of_states_microvolt_per_K": {"300 K": [-259, -92, -29, null], "600 K": [-376, -190, -63, null], "900 K": [-331, -256, -99, -23]}, "seebeck_coefficient_by_axis_microvolt_per_K": {"a": {"300 K": [-374, -207, -79, null], "600 K": [-502, -310, -142, null], "900 K": [-362, -370, -191, -73]}, "b": {"300 K": [-329, -156, -60, null], "600 K": [-450, -262, -116, null], "900 K": [-376, -330, -164, -61]}, "c": {"300 K": [-380, -211, -79, null], "600 K": [-505, -313, -142, null], "900 K": [-346, -370, -191, -71]}}, "conductivity_over_relaxation_time_1e18_per_ohm_m_s": {"300 K": [0.11, 1.0, 7.8, null], "600 K": [0.089, 0.86, 7.3, null], "900 K": [0.11, 0.74, 6.6, 45]}, "conductivity_over_relaxation_time_by_axis_1e18_per_ohm_m_s": {"a": {"300 K": [0.075, 0.74, 7.4, null], "600 K": [0.073, 0.73, 7.0, null], "900 K": [0.097, 0.68, 6.5, 48]}, "b": {"300 K": [0.19, 1.6, 9.2, null], "600 K": [0.13, 1.2, 8.3, null], "900 K": [0.13, 0.92, 7.4, 43]}, "c": {"300 K": [0.067, 0.67, 6.9, null], "600 K": [0.067, 0.67, 6.5, null], "900 K": [0.092, 0.63, 6.0, 44]}}, "undoped_seebeck_coefficient_microvolt_per_K": {"300 K": null, "600 K": null, "900 K": null}, "undoped_seebeck_coefficient_with_scattering_by_density_of_states_microvolt_per_K": {"300 K": null, "600 K": null, "900 K": null}, "undoped_seebeck_coefficient_by_axis_microvolt_per_K": {"a": {"300 K": null, "600 K": null, "900 K": 9}, "b": {"300 K": null, "600 K": null, "900 K": null}, "c": {"300 K": null, "600 K": null, "900 K": 41}}, "undoped_conductivity_over_relaxation_time_1e18_per_ohm_m_s": {"300 K": 1.3e-06, "600 K": 0.0037, "900 K": 0.073}, "undoped_conductivity_over_relaxation_time_by_axis_1e18_per_ohm_m_s": {"a": {"300 K": null, "600 K": 0.0033, "900 K": 0.069}, "b": {"300 K": 1.7e-06, "600 K": 0.0045, "900 K": 0.081}, "c": {"300 K": null, "600 K": 0.0033, "900 K": 0.068}}, "undoped_carriers_of_each_sign_per_cm3": {"300 K": 5800000000000.0, "600 K": 2.2e+16, "900 K": 5.1e+17}, "fermi_level_above_the_conduction_band_bottom_eV": {"300 K": [-0.03, 0.04, 0.17, null], "600 K": [-0.14, -0.02, 0.15, null], "900 K": [-0.27, -0.1, 0.11, 0.49]}, "conductivity_mass_in_electron_masses": {"300 K": [0.25, 0.28, 0.36, null], "600 K": [0.32, 0.33, 0.39, null], "900 K": [0.38, 0.38, 0.42, 0.63]}, "seebeck_mass_in_electron_masses": {"300 K": [0.32, 0.38, 0.53, null], "600 K": [0.45, 0.47, 0.55, null], "900 K": [0.52, 0.53, 0.58, 0.79]}, "highest_power_factor_over_relaxation_time_1e10_W_per_m_K2_s": {"300 K": 4.3, "600 K": 13, "900 K": 24}, "doping_at_that_power_factor_per_cm3": {"300 K": 5e+19, "600 K": 1e+20, "900 K": 3e+20}, "seebeck_coefficient_at_that_power_factor_microvolt_per_K": {"300 K": -98, "600 K": -128, "900 K": -126}, "with_a_coefficient_of_at_least_100_microvolt_per_K": {"highest_power_factor_over_relaxation_time_1e10_W_per_m_K2_s": {"300 K": 4.3}, "doping_at_that_power_factor_per_cm3": {"300 K": 5e+19}, "seebeck_coefficient_at_that_power_factor_microvolt_per_K": {"300 K": -100}}, "gap_of_these_bands_eV": 0.7}, "structure": {"cell": {"a": 7.109, "b": 10.06, "c": 7.109}, "sites": [["Sr", "4c", 0.0073, 0.25, 0.0575], ["Sr", "8d", 0.2234, 0.0298, 0.7231], ["Ge", "4c", 0.4804, 0.25, -0.0045], ["O", "4a", 0, 0, 0]], "relaxed_in": "r²SCAN+rVV10", "starting_structure": "a measured one from the Crystallography Open Database"}, "ground_state": {"method": "r²SCAN+rVV10", "program": "dft", "energy_above_hull_meV_per_atom": 0, "magnetic_order": "none"}, "notes_on_the_results": {"notes": ["The bands are r²SCAN's, corrected by a fit to HSE06's own levels at 35 k-points. Near the edges the fit misses a point that is left out of it by about 3 meV, on average.", "The bands have a gap of 0.70 eV, against a gap of 0.53 eV in r²SCAN with spin–orbit coupling. HSE06 was made self-consistent on a thin k-mesh, which can widen a narrow gap by about 0.05 eV.", "Within 0.3 eV of their bottom, the conduction bands have minima at Γ (one valley) and at Γ (one valley, 0.07 eV higher).", "The sums count the calculated bands' states within 1.2 eV of the band edges, with BoltzTraP2's limit on the Fermi function's argument (fd._FD_XMAX) set to 60. For the second set, our script finds the mean squared velocity at each energy in bins of 0.005 meV, on up to eight randomly shifted k-meshes.", "BoltzTraP2 interpolated the bands from 584 k-points that symmetry leaves distinct, and misses further points near the edges by about 1 meV. The crystal's lattice planes lie up to 10.1 Å apart, so each k-point near a band edge was put on a line of 16 across the zone, at right angles to those planes. As a check, the sums were repeated with lines of half as many, and with a Fourier series that is smoother from one line to the next, each time with other random shifts. That changes the given tables of Seebeck coefficients and conductivities by 5% or less, with a coefficient's size taken as at least 86 μV/K and at most 500. Any that it changes by over 5%, or doesn't give, is null, as is an axis's coefficient wherever its conductivity is. So is any mass or power factor that rests on one, or itself changes by over 10%, or whose best doping isn't settled.", "The undoped crystal's own electrons and holes change the coefficient by 10 μV/K or more up to 10¹⁸ per cm³ at 900 K, and the second set's often at heavier doping and lower temperature too. Those values hang on the gap, and on giving electrons and holes the same relaxation time.", "The undoped values hang on the gap, and the coefficient above all on the assumption that electrons and holes have the same relaxation time. At 300 and 600 K they hold only for a perfect crystal, since a real one's defects can outnumber so few carriers.", "A Seebeck coefficient is also null where the Fermi level would lie over 0.5 eV beyond the gap, which wasn't calculated.", "The highest power factor is sought among the dopings of 10¹⁷ to 10²¹ per cm³ that give the coefficient the carriers' own sign, and leave the Fermi level within 0.5 eV of the gap. At 300 K its coefficient is under 100 μV/K in size, so the carriers' own conduction of heat would leave a poor thermoelectric.", "The remaining notes are on the crystal's structure and ground state.", "At its size, the gap in r²SCAN+rVV10 is typically 20 to 40% too narrow, by our tests, and can be under half the real one."]}, "run_times": {"this_property": ["r²SCAN single point, 2 runs (20 atoms): 15 s (24 k-points) and 24 s (72 k-points) on 4 vCPUs (AMD EPYC).", "r²SCAN single point with band energies (20 atoms, 54 k-points, bands at 74 k-points): 22 s on 16 vCPUs (AMD EPYC).", "r²SCAN single point with band energies (20 atoms, 54 k-points, bands at 5 k-points): 21 s on 4 vCPUs (AMD EPYC).", "r²SCAN+SOC single point with band energies, 12 runs (20 atoms, 36 k-points): from 21 s (bands at 5 k-points) to 4.1 min (bands at 65 k-points) on 16 vCPUs, summing to 21 min.", "Gaussian-process model of a hybrid's correction to the bands, 3 runs: 1 to 2 s each on 4 vCPUs (AMD EPYC), summing to 4 s.", "HSE06+SOC single point with band energies, 4 runs (20 atoms, 8 k-points, light settings): from 1.8 min (bands at 6 k-points) to 2.9 min (bands at 9 k-points) on 32 vCPUs (AMD EPYC), summing to 8.5 min.", "BoltzTraP2, band interpolation and Boltzmann transport, 3 runs (20 atoms, 18 bands): from 14 s to 27 s (both of those: 584 irreducible k-points) on 4 vCPUs (AMD EPYC), summing to 66 s.", "BoltzTraP2, band interpolation and search for valleys (20 atoms, 18 bands, 132 irreducible k-points): 7 s on 4 vCPUs (AMD EPYC).", "Together these used 10 vCPU-hours."]}}